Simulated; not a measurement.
{"formula": "BaBiAlSe4", "space_group": "P2_1/m", "property": "band gap", "method": {"name": "HSE06, without phonons or spin–orbit coupling, but for the values that name the coupling", "program": "dft", "known_error": "In our tests on 56 compounds of Tl, Pb or Bi, HSE06 without spin–orbit coupling missed the measured gap by 0.5 eV on average, and was usually too wide."}, "notes": ["HSE06's band edges were sought on its k-mesh, at points where the ground state's bands lie at or near their edges, and where its own levels pointed to a narrower gap. So a place that symmetry doesn't fix is usually taken from those bands, and is only rough.", "The change that spin–orbit coupling makes to the gap is from HSE06 made self-consistent with it.", "In our tests on 16 gaps under 4 eV, HSE06 with the coupling was 0.2 eV narrower than measured on average, and it can be 1 eV narrower in an ionic crystal.", "Coordinates of k are in the reciprocal axes of the conventional cell."], "structure": {"cell": {"a": 6.877, "b": 7.056, "c": 8.725, "beta": 107.96}, "sites": [["Ba", "2e", 0.2444, 0.25, 0.4411], ["Bi", "2e", 0.2685, 0.25, 0.9635], ["Al", "2e", 0.726, 0.25, 0.8174], ["Se", "2e", 0.9239, 0.25, 0.6409], ["Se", "2e", 0.9371, 0.25, 0.0878], ["Se", "4f", 0.5052, 0.0086, 0.2297]], "relaxed_in": "r²SCAN+rVV10", "starting_structure": "a calculated one from the Alexandria database"}, "values": {"band_gap_eV": 2.07, "gap_type": "indirect", "valence_top_at": "zone-boundary point k = (0.5, 0, −0.5)", "conduction_bottom_at": "near k = (0, 0.34, 0.5)", "least_direct_gap_eV": 2.23, "least_direct_gap_at": "zone-boundary point k = (0.5, 0, −0.5)", "band_gap_with_spin_orbit_eV": 1.66, "least_direct_gap_with_spin_orbit_eV": 1.78}, "ground_state": {"method": "r²SCAN+rVV10", "program": "dft", "energy_above_hull_meV_per_atom": 75, "band_gap_eV": 1.67, "band_gap_with_spin_orbit_eV": 1.28, "magnetic_order": "none"}, "run_times": {"this_property": ["HSE06 single point with band energies, 2 runs (14 atoms): 21 s (12 k-points, bands at 3 k-points) and 34 s (24 k-points, bands at 7 k-points) on 16 vCPUs (AMD EPYC).", "HSE06+SOC single point with band energies (14 atoms, 12 k-points, bands at 3 k-points): 86 s on 32 vCPUs (AMD EPYC).", "Together these used 61 vCPU-minutes."]}}